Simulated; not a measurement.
{"formula": "SiBr2F10", "space_group": "P2_1/c", "property": "electric field gradients and quadrupole couplings", "method": {"name": "r²SCAN+rVV10", "program": "dft", "known_error": "In our tests on 74 crystals, 83 quadrupole couplings of various elements lay typically 10% from the measured ones, and within 25% four times in five, though small ones can be far off."}, "notes": ["The gradients are for atoms at rest. Vzz is the tensor's principal value of largest size. A coupling is the size of eQVzz/h, for the isotope's tabulated quadrupole moment Q (Stone, IAEA, INDC(NDS)-0833, 2021). A site's number counts its element's sites in the structure's order.", "The remaining notes are on the crystal's structure and ground state.", "In a crystal of molecules, the gap in r²SCAN+rVV10 was typically 35 to 45% narrower than by G₀W₀ in our tests."], "structure": {"cell": {"a": 4.937, "b": 12.602, "c": 6.264, "beta": 114.22}, "sites": [["Si", "2a", 0, 0, 0], ["Br", "4e", 0.3321, 0.1343, 0.6738], ["F", "4e", 0.0227, 0.1798, 0.4329], ["F", "4e", -0.0042, 0.0357, 0.7321], ["F", "4e", 0.2564, 0.5978, 0.5266], ["F", "4e", 0.2701, 0.0841, 0.1343], ["F", "4e", 0.4331, 0.714, 0.9036]], "relaxed_in": "r²SCAN+rVV10", "starting_structure": "a guess, made by putting other elements into another crystal's structure, and relaxing or resizing it with learned potentials"}, "values": {"sites": {"Si": {"Vzz_1e21_V_per_m2": -4.32, "asymmetry": 0.07}, "Br": {"Vzz_1e21_V_per_m2": -158, "asymmetry": 0.14, "Vzz_axis": "at 89° to its shortest bond (to F)", "isotope": "79Br", "quadrupole_coupling_size_MHz": 1180, "highest_NQR_line_MHz": 592}, "F1": {"Vzz_1e21_V_per_m2": 32.0, "asymmetry": 0.22}, "F2": {"Vzz_1e21_V_per_m2": 12.7, "asymmetry": 0.53}, "F3": {"Vzz_1e21_V_per_m2": 13.5, "asymmetry": 0.44}, "F4": {"Vzz_1e21_V_per_m2": 12.0, "asymmetry": 0.08}, "F5": {"Vzz_1e21_V_per_m2": 32.4, "asymmetry": 0.2}}}, "ground_state": {"method": "r²SCAN+rVV10", "program": "dft", "energy_above_hull_meV_per_atom": 2, "magnetic_order": "none"}, "notes_on_the_results": {"notes": ["Among the atoms of Br, Vzz lies along 2 different directions.", "By Löwdin's projections, Br's p orbital along the axis of Vzz holds 1.99 electrons, and the two across it 0.80 each on average. These counts move charge from anions to cations, so they compare only between sites with like neighbours, and to about 0.03 electron. In our tests such counts followed large changes of a gradient, but not always those of about 10%."]}, "run_times": {"this_property": ["r²SCAN+rVV10 single point with electric field gradients (26 atoms, 126 k-points): 14 s on 16 vCPUs (Intel Xeon).", "r²SCAN+rVV10 single point (26 atoms, 126 k-points): 29 s on 16 vCPUs (Intel Xeon).", "Together these used 11 vCPU-minutes."]}}